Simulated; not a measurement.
{"formula": "Cd4SeS3", "space_group": "R3m", "property": "point defect", "of": {"defect": "V on Cd's site", "site": ["Cd", "3a", 0, 0, 0]}, "method": {"name": "HSE06 supercell at one k-point, with the atoms held where r²SCAN+rVV10 left them after a search in PBEsol, and corrected for its size", "program": "VASP 6.6.1, with our DFT code for the band gap and the permittivities, and pydefect 0.10.1 for the correction", "known_error": "Twelve levels of V to Ni in five semiconductors, none an oxide or halide, lay 0.2 eV too near the valence band on average and up to 0.75."}, "notes": ["Charges from +3 to −1 were calculated, in a supercell of 56 atoms whose images lie 11.1 Å apart. There, at one mean-value k-point, away from Γ, VASP relaxed 26 defect structures with PBEsol, and then, with r²SCAN+rVV10, the best at each charge that the defect held. A relaxation stops, often at its first step in the second functional, once it is predicted to gain under 4 meV more in the first or 8 meV in the second, and that gain is counted. One that runs out of steps may have up to 50 meV left. The size correction (after Kumagai and Oba) uses a static permittivity of 9.2. Of three sites it is on the one that is lowest at a charge of +3, by 0.13 and 0.23 eV in PBEsol. Its other charges were started only there, and on another site its levels may differ. Of the four sites that Cd has, only three were calculated.", "Where V has a partly filled d or f shell, its levels are less sure, since its structures and spins are r²SCAN's, and a hybrid too can misplace such a shell.", "The remaining notes are on the crystal's structure and ground state.", "The gap in r²SCAN+rVV10 is typically 20 to 30% too narrow, by our tests."], "caution": "Some of these results are doubtful; see the notes after them.", "values": {"host_band_gap_eV": 1.71, "stable_charges": [1, 0], "transition_levels": [{"charges": "+1/0", "above_valence_band_eV": 1.4, "below_conduction_band_eV": 0.32}]}, "structure": {"cell": {"a": 4.179, "c": 40.993}, "sites": [["Cd", "3a", 0, 0, 0], ["Cd", "3a", 0, 0, 0.2447], ["Cd", "3a", 0, 0, 0.4964], ["Cd", "3a", 0, 0, 0.7481], ["Se", "3a", 0, 0, 0.3091], ["S", "3a", 0, 0, 0.0617], ["S", "3a", 0, 0, 0.5582], ["S", "3a", 0, 0, 0.8099]], "relaxed_in": "r²SCAN+rVV10", "starting_structure": "a calculated one from the Alexandria database"}, "ground_state": {"method": "r²SCAN+rVV10", "program": "our DFT code", "energy_above_hull_meV_per_atom": 7, "magnetic_order": "none"}, "notes_on_the_results": {"notes": ["VASP then ran HSE06 on four of the defect's structures and on the perfect cell, with the atoms held. Those are the states that were stable in r²SCAN or might become so, and the hybrid hasn't tested any other charge. The valence-band top is the perfect cell's highest level, moved by r²SCAN's step from its k-point to the true top, and the gap of 1.7 eV is HSE06's by our DFT code.", "As the Fermi level rises through the gap, the defect's charge goes from +1 to 0. (+1/0) lies 1.40 eV above the valence-band top and 0.32 eV below the conduction-band bottom. No negative state was found to be stable in the gap.", "Counting from the valence-band top, the study from r²SCAN+rVV10's energies, in the same gap, has (+1/0) at 1.50 eV.", "At a charge of +1, with two unpaired electrons and 92% of the atoms' spin on one V, it has 1 S at 2.34 Å and 3 Se at 2.44 Å, where Cd had 1 S at 2.53 Å and 3 Se at 2.61 Å. At a charge of 0, with three unpaired electrons and 94% of the atoms' spin on one V, it has 1 S at 2.39 Å and 3 Se at 2.52 Å, where Cd had 1 S at 2.53 Å and 3 Se at 2.61 Å.", "Places off the site weren't searched at a charge of +3, and so small an ion may lie lower at one. Only the nearest neighbours are listed, so longer bonds may be left out.", "The remaining notes are on the crystal's structure and ground state.", "Another structure of this formula, one from Alexandria in space group Pmn2_1, lies 5 meV per atom below the crystal."]}, "run_times": {"this_property": ["Our DFT code, r²SCAN single point, 2 runs (8 atoms): 6 s (64 k-points) and 13 s (196 k-points) on 4 vCPUs (AMD EPYC).", "Our DFT code, r²SCAN single point with band energies, 3 runs (8 atoms): from 8 s (64 k-points, bands at 7 k-points) to 15 s (64 k-points, bands at 41 k-points) on 4 vCPUs (AMD EPYC), summing to 33 s.", "Our DFT code, HSE06 single point (8 atoms, 100 k-points): 40 s on 16 vCPUs (AMD EPYC).", "Our DFT code, r²SCAN DFPT Γ-point phonons, permittivity and Born charges with their ground state (8 atoms, 128 k-points, 432-point k-mesh for the density and further k-points of its own for the field's response): 83 s on 16 vCPUs (AMD EPYC).", "pydefect, finite-size charge corrections, 28 runs: 2 to 3 s each on 4 vCPUs, summing to 59 s.", "Its runs, timed or not, include those on the perfect crystal, and the semilocal search for the defect's structures."]}}